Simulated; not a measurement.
{"formula": "SmCrO3", "space_group": "Pnma", "property": "relaxed structure and ground state", "method": {"name": "revPBE+D3", "program": "our DFT code", "in_general": "The crystal is relaxed with density functional theory in our DFT code, a plane-wave PAW code, using revPBE+D3, with spin. That is revPBE, a GGA functional, with the D3(BJ) correction for dispersion forces. DFT starts from a learned potential's guess (PET-MAD or PET-OMat) where that lies near the starting structure, and from the starting structure too where the guess goes far. A few collinear magnetic orders are tried wherever a moment survives, and the relaxation keeps the starting symmetry unless such an order lowers it. All this is at 0 K, for perfectly ordered crystals, without zero-point energy, spin–orbit coupling or a Hubbard U.", "caveats": ["Sm's empty 4f level may really lie below the conduction band, and narrow the gap.", "Holding 4f in the core can leave false steps in formation energy against La and Lu, which keep it in the valence. We haven't measured them in revPBE+D3. A frozen 4f shell overstates the lanthanides' contraction. In our r²SCAN tests against measured cells, insulators' volumes were typically 2% too large with Pr or Nd and 1 to 2% too small with Dy to Tm, against 0.5% too large with Y, La or Lu.", "Our PAW files hold the 4f electrons of Sm in the core, as those of a trivalent ion, so its 4f moments and levels are left out unless a method treats that shell by name."]}, "notes": ["Sm is calculated as trivalent, with its 4f electrons held in the core, so their moment and levels are left out. Its PAW file is pslibrary's, regenerated by Quantum ESPRESSO 7.5's atomic code with an added f projector that was set by agreement with VASP."], "structure": {"cell": {"a": 5.542, "b": 7.639, "c": 5.335}, "sites": [["Sm", "4c", 0.059, 0.25, 0.4856], ["Cr", "4a", 0, 0, 0], ["O", "4c", 0.4766, 0.25, 0.5904], ["O", "8d", 0.2041, 0.5471, 0.7009]], "relaxed_in": "revPBE+D3", "starting_structure": "a calculated one from the Materials Project", "before_relaxation": {"space_group": "Pnma", "cell": {"a": 5.547, "b": 7.654, "c": 5.352}, "sites": [["Sm", "4c", 0.058, 0.25, 0.4856], ["Cr", "4a", 0, 0, 0], ["O", "4c", 0.474, 0.25, 0.5926], ["O", "8d", 0.2038, 0.5486, 0.7014]]}}, "values": {"volume_Å3_per_atom": 11.29, "density_g_per_cm3": 7.36, "formation_energy_eV_per_atom": -2.738, "band_gap_eV": 1.56, "least_direct_gap_eV": 1.58, "magnetic_order_without_4f_moments": "antiferromagnetic", "net_spin_moment_without_4f_moments_μB_per_formula_unit": 0.0, "largest_atomic_spin_moment_without_4f_moments_μB": 2.25}, "notes_on_the_results": {"notes": ["Relaxed SmCrO₃: space group Pnma, 20 atoms in the primitive cell, 11.29 Å³ per atom, 7.36 g/cm³", "Neighbours: Sm has 8 O at 2.31 to 2.67 Å [1 more O at 3.11 Å]. Cr has 6 O (2 at 1.97 and 4 at 1.99 Å) [CrO₆ octahedron]. O1 has 2 Cr at 1.97 Å (151° apart) and 2 Sm at 2.31 and 2.38 Å. O2 has 2 Cr at 1.99 Å (150° apart) and 3 Sm (1 at 2.35, 1 at 2.54 and 1 at 2.67 Å). The shortest Sm–Cr distance is 3.10 Å, Sm–Sm 3.74 Å and Cr–Cr 3.82 Å.", "Formation energy: −2.738 eV per atom, from rhombohedral Sm (space group R-3m), antiferromagnetic bcc Cr (space group Im-3m) and O₂ molecules.", "Holding 4f in the core can leave false steps in formation energy against La and Lu, which keep it in the valence. We haven't measured them in revPBE+D3. A frozen 4f shell overstates the lanthanides' contraction. In our r²SCAN tests against measured cells, insulators' volumes were typically 2% too large with Pr or Nd and 1 to 2% too small with Dy to Tm, against 0.5% too large with Y, La or Lu. Sm's empty 4f level may really lie below the conduction band, and narrow the gap.", "Magnetism: antiferromagnetic, with no net moment. Spins are opposed in all of the Cr–Cr pairs at 3.82 Å and in all at 3.85 Å. The spins form alternating (110) layers, 2.2 Å apart. The pairs that O bridges at over 140° are Cr–O–Cr at 3.82 Å (151°) and 3.85 Å (150°), all opposed. The moments within atomic spheres, whose radii are about 0.4 of each atom's shortest bond and so grow with it, are Cr ±2.25 μB. Sm's 4f moment is left out, since its 4f electrons are held in the core.", "This is the lowest state found from 18 collinear starts. On the structure relaxed from parallel spins, rougher runs with fewer k-points give the states these energies in meV per Cr, by the share of Cr–Cr pairs that are opposed: this order (all at 3.83 Å, all at 3.86 Å and none at 5.34 Å), −55; half at 3.83 Å, all at 3.86 Å and none at 5.34 Å, −45; all at 3.83 Å, half at 3.86 Å and all at 5.34 Å, −40; all at 3.83 Å, half at 3.86 Å and none at 5.34 Å, −38; parallel, 0. With each relaxed and with the full k-points, this state lies 60 meV per Cr below parallel spins. The list leaves out further states, from −38 up.", "Band gap (revPBE+D3): 1.56 eV, indirect, from the zone-boundary point k = (0.5, 0, 0.5) to Γ. The least direct gap is 1.58 eV, at Γ. Here k is in the reciprocal axes of the conventional cell."]}, "run_times": {"this_calculation": ["The learned potential PET-OMat, first guess at the structure, which DFT may not use (20 atoms): 10 s on 4 vCPUs (AMD EPYC).", "Our DFT code, revPBE+D3 single point, 23 runs: from 5 s (20 atoms, 36 k-points, light settings) to 43 s (40 atoms, 16 k-points, spin-polarised, light settings) on 4 vCPUs, summing to 5.9 min.", "Our DFT code, revPBE+D3 single point (20 atoms, 200 k-points, spin-polarised): 14 s on 16 vCPUs (AMD EPYC).", "Our DFT code, revPBE+D3 relaxation (20 atoms, 36 k-points, spin-polarised, 6 steps): 99 s on 4 vCPUs (Intel Xeon).", "Our DFT code, revPBE+D3 relaxation, 2 runs (spin-polarised, 6 steps): 60 s (40 atoms, 24 k-points) and 70 s (20 atoms, 36 k-points) on 16 vCPUs.", "Our DFT code, revPBE+D3 single point with band energies, 3 runs (20 atoms, 200 k-points, spin-polarised): from 24 s (bands at 101 k-points) to 29 s (bands at 15 k-points) on 16 vCPUs, summing to 82 s.", "s-dftd3, D3 dispersion energies at several volumes (20 atoms): 1 s on 4 vCPUs (Intel Xeon).", "Together these used 91 vCPU-minutes."]}}